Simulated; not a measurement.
{"formula": "TbMnO3", "space_group": "Pnma", "property": "the electronic and static permittivities, Born charges and optical vibrations at Γ", "method": {"name": "the dielectric response, starting from the crystal as relaxed in r²SCANh", "program": "our DFT code", "run_in": "PBEsol+U", "as_run": ["Perturbation theory here doesn't take r²SCANh with spin, so the crystal was relaxed again in PBEsol+U, with a U of 3.9 eV on Mn. Its cell is then 0.2% larger, and its gap on the k-mesh is 1.35 eV."], "in_general": "Perturbation theory gives the electronic permittivity and Born charges, without dispersion corrections. Where it can't take the ground state's functional, the crystal is relaxed in another. Harmonic vibrations give the ions' part. Against measurements, r²SCAN's electronic permittivity was typically 5% off (HSE06's 2%), at worst 31% high or 66% low, and the top frequency 3%. Across 120 crystals, r²SCAN's static permittivity was typically 4% off below 20, and 21% above. Our DFT code gives the electrons' response and force constants. A repeat uses VASP. Our own scripts take slopes where VASP gives only forces or Berry phases, impose symmetry and sum rules, find the modes, and apply Gonze and Lee's formulas.", "caveats": ["In our tests on other crystals, without a U, PBEsol's electronic permittivity was typically 10% above measurement, and more at narrow gaps.", "Our PAW files hold the 4f electrons of Tb in the core, as those of a trivalent ion, so its 4f moments and levels are left out unless a method treats that shell by name."]}, "notes": ["Our DFT code calculated the response to a field and the vibrations at Γ by perturbation theory in PBEsol+U, for the relaxed crystal, in its magnetic order."], "structure": {"cell": {"a": 5.848, "b": 7.348, "c": 5.267}, "sites": [["Tb", "4c", 0.0846, 0.25, 0.4818], ["Mn", "4a", 0, 0, 0], ["O", "4c", 0.4658, 0.25, 0.6095], ["O", "8d", 0.1725, 0.5526, 0.7039]], "relaxed_in": "r²SCANh", "starting_structure": "a measured one from the Crystallography Open Database"}, "values": {"electronic_permittivity": 6.25, "static_permittivity": 18.1, "refractive_index": 2.5, "birefringence": 0.208, "lowest_optical_vibration_at_Γ_in_cm⁻¹": 85, "highest_vibration_at_Γ_without_the_longitudinal_shift_in_cm⁻¹": 628, "highest_vibration_at_Γ_with_the_longitudinal_shift_in_cm⁻¹": 698}, "notes_on_the_results": {"notes": ["Perturbation theory here doesn't take r²SCANh with spin, so the crystal was relaxed again in PBEsol+U, with a U of 3.9 eV on Mn. Its cell is then 0.2% larger, and its gap on the k-mesh is 1.35 eV. In our tests on other crystals, without a U, PBEsol's electronic permittivity was typically 10% above measurement, and more at narrow gaps.", "Electronic permittivity ε∞, with the ions held: 6.33 along a, 5.69 along b and 6.73 along c, with a mean of 6.25. Well below the gap and above the vibrations, the mean gives a refractive index of 2.500, and the birefringence is 0.208.", "Born charges in e, as means over directions: Tb +3.86 (principal values +3.61, +3.70 and +4.27), Mn +3.25 (principal values +2.64, +3.42 and +3.70), O1 −2.34 (principal values −3.20, −2.08 and −1.74), O2 −2.39 (principal values −3.00, −2.19 and −1.97).", "Static permittivity, with the ions free and the cell held: 16.1 along a, 17.1 along b and 21.3 along c, with a mean of 18.1. Of the 11.9 that the ions add to the mean, 1.90 comes from the vibration at 179 cm⁻¹ (kinetic energy 36% Tb, 33% Mn and 31% O), 1.68 from that at 256 cm⁻¹ (48% Mn and 47% O) and 1.55 from that at 164 cm⁻¹ (39% Mn, 35% Tb and 26% O). The polar vibrations' mean frequency, weighted by what each adds and taken over inverse squares, is 237 cm⁻¹.", "Optical vibrations at Γ, without the longitudinal shift, run from 85 to 628 cm⁻¹, and number 57. The lowest one's kinetic energy is 84% Tb and 12% Mn, and the highest one's 98% O. With the field that a long polar wave brings, the highest frequency in any direction is 698 cm⁻¹, and that vibration's kinetic energy is 78% O and 20% Mn."]}, "run_times": {"this_calculation": ["Our DFT code, PBEsol+U single point, 4 runs (20 atoms, spin-polarised): from 8 s (24 k-points, light settings) to 33 s (54 k-points) on 4 vCPUs (AMD EPYC), summing to 77 s.", "Our DFT code, PBEsol+U single point (20 atoms, 160 k-points, spin-polarised): 13 s on 16 vCPUs (AMD EPYC).", "Our DFT code, PBEsol+U search for the lowest filling of the orbitals, 2 runs (20 atoms, 18 k-points, spin-polarised, light settings): 5 to 30 s each on 4 vCPUs (AMD EPYC).", "Our DFT code, PBEsol+U relaxation (20 atoms, 54 k-points, spin-polarised, 8 steps): 34 s on 16 vCPUs (AMD EPYC).", "Our DFT code, PBEsol+U single point with band energies, 3 runs (20 atoms, 160 k-points, spin-polarised): from 14 s (bands at 23 k-points) to 20 s (bands at 97 k-points) on 16 vCPUs (AMD EPYC), summing to 48 s.", "Our DFT code, PBEsol+U DFPT Γ-point phonons, permittivity and Born charges with their ground state (20 atoms, 72 k-points, 288-point k-mesh for the field's response in a reduced basis, spin-polarised): 14 min on 16 vCPUs (AMD EPYC).", "Together these used 4.4 vCPU-hours."]}}